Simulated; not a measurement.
{"series": "Films of Li2AgSn (space group F-43m) with diffuse faces", "what_changes": "the face and the current's direction", "about": "These values are gathered from the members' own records, and the series may have further members that aren't given here. A pair of members is compared in the methods that have both. The methods disagree on it if two put it in opposite orders, each by more than any stated margin, and it's otherwise too close to tell if one is within that margin. Signs are counted likewise. A percentage is null where the mean size is within the margin. Agreement between methods doesn't show that they're right.", "quantities": [{"quantity": "the resistivity at 10 nm and 295 K, in µΩ cm", "methods_and_checks": ["Plane-wave PAW DFT, on perfect crystals, each at its functional's own 0 K lattice. Each film or square line is a flawless single crystal at 295 K, with the bulk's bands, and with walls that are assumed to scatter every electron diffusely. Grain boundaries, liners, surface states and confinement are left out, so the narrowest widths only show that model's limit. It's solved in the relaxation-time approximation, in which each state takes the transport time of the nearest patch of the Fermi surface in the bulk's full Boltzmann solution for scattering by phonons. A mean is over 192 evenly spread orientations, as for long grains in series. This model passed its lab check on elemental metals' films. With diffuse faces the main method differed from 16 measured rises in resistivity of thin single-crystal films, of 6 elemental metals and nearly all from one laboratory, by 39% on average (12 too low), where our limit for passing is 50%, and gave about half of the one magnet's. It differed from 12 less certain values by a factor of 1.5 on average. An earlier study of this model missed a stricter limit on more films. Lines are unchecked. No compound has a firm check. The indices count a conventional cell whose a, b and c are 6.54, 6.54 and 6.54 Å."], "members": [{"member": "(001), with the current along [110]", "r²SCAN": 14.9, "PBEsol": 14.2, "RPBE": 17.2, "r²SCAN with spin–orbit coupling": 15.3}, {"member": "(001), with the current at right angles to [110]", "r²SCAN": 14.9, "PBEsol": 14.2, "RPBE": 17.2, "r²SCAN with spin–orbit coupling": 15.3}, {"member": "(110), with the current along [1-10]", "r²SCAN": 14.1, "PBEsol": 13.4, "RPBE": 16.0, "r²SCAN with spin–orbit coupling": 14.7}, {"member": "(110), with the current at right angles to [1-10]", "r²SCAN": 14.5, "PBEsol": 13.9, "RPBE": 16.8, "r²SCAN with spin–orbit coupling": 15.0}, {"member": "(111), with the current along [10-1]", "r²SCAN": 15.3, "PBEsol": 14.6, "RPBE": 17.1, "r²SCAN with spin–orbit coupling": 16.0}, {"member": "(111), with the current at right angles to [10-1]", "r²SCAN": 15.3, "PBEsol": 14.6, "RPBE": 17.1, "r²SCAN with spin–orbit coupling": 16.0}], "agreement": {"margin": 0.1, "all methods": {"on_each_member's_sign": {"agree": 6, "disagree": 0}, "on_each_pair's_order": {"agree": 9, "disagree": 0, "too_close_to_tell": 6}}, "PBEsol against r²SCAN": {"on_each_member's_sign": {"agree": 6, "disagree": 0}, "on_each_pair's_order": {"agree": 13, "disagree": 0, "too_close_to_tell": 2}, "mean_difference": -0.683, "mean_absolute_difference_as_percent_of_the_mean_size": 4.6, "mean_absolute_difference_in_changes_between_members_as_percent_of_their_mean_size": 6.0}, "RPBE against r²SCAN": {"on_each_member's_sign": {"agree": 6, "disagree": 0}, "on_each_pair's_order": {"agree": 9, "disagree": 0, "too_close_to_tell": 6}, "mean_difference": 2.07, "mean_absolute_difference_as_percent_of_the_mean_size": 13.9, "mean_absolute_difference_in_changes_between_members_as_percent_of_their_mean_size": 52.4}, "r²SCAN with spin–orbit coupling against r²SCAN": {"on_each_member's_sign": {"agree": 6, "disagree": 0}, "on_each_pair's_order": {"agree": 13, "disagree": 0, "too_close_to_tell": 2}, "mean_difference": 0.55, "mean_absolute_difference_as_percent_of_the_mean_size": 3.7, "mean_absolute_difference_in_changes_between_members_as_percent_of_their_mean_size": 29.8}}}]}